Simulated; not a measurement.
{"formula": "MgCd7Te8", "space_group": "F-43m", "property": "point defect", "of": {"defect": "N on Te's site", "site": ["Te", "16e", 0.1236, 0.1236, 0.1236]}, "method": {"name": "HSE06 supercell at one k-point, with the atoms held where r²SCAN+rVV10 left them after a search in PBEsol, and corrected for its size", "program": "VASP 6.6.1, with our DFT code for the band gap and the permittivities, and pydefect 0.10.1 for the correction", "known_error": "Only two deep acceptors' levels were checked, which were 0.06 and 0.13 eV deeper than measured."}, "notes": ["Charges from +1 to −1 were calculated, in a supercell of 64 atoms whose images lie 13.0 Å apart. There, at one mean-value k-point, away from Γ, VASP relaxed nine defect structures with PBEsol, and then, with r²SCAN+rVV10, the best at each charge that the defect held. A relaxation stops, often at its first step in the second functional, once it is predicted to gain under 4 meV more in the first or 8 meV in the second, and that gain is counted. One that runs out of steps may have up to 50 meV left. The size correction (after Kumagai and Oba) uses a static permittivity of 9.9. Of two sites it is on the one that is lowest at a charge of −1, by 0.39 eV in PBEsol. Its other charges were started only there, and on another site its levels may differ.", "Only the nearest neighbours are listed, so longer bonds may be left out.", "A shallow level's depth isn't the hybrid's own, since the model takes its mass and permittivity from the study in r²SCAN.", "The remaining notes are on the crystal's structure and ground state.", "The gap in r²SCAN+rVV10 is typically 20 to 30% too narrow, by our tests.", "With spin–orbit coupling a gap in r²SCAN+rVV10 is usually too narrow, so it needn't be nearer the real one than the gap without."], "caution": "Some of these results are doubtful; see the notes after them.", "structure": {"cell": {"a": 13.013}, "sites": [["Mg", "4a", 0, 0, 0], ["Cd", "4b", 0.5, 0.5, 0.5], ["Cd", "24g", 0.0007, 0.25, 0.25], ["Te", "16e", 0.1236, 0.1236, 0.1236], ["Te", "16e", 0.625, 0.625, 0.625]], "relaxed_in": "r²SCAN+rVV10", "starting_structure": "an ordered model of a disordered alloy, made by putting other elements into a structure from the Materials Project or the Crystallography Open Database and relaxing it with the learned potential PET-OMat"}, "values": {"host_band_gap_eV": 1.76, "stable_charges": [0, -1], "transition_levels": [{"charges": "0/-1", "above_valence_band_eV": 0.09, "below_conduction_band_eV": 1.67, "kind": "shallow acceptor"}]}, "ground_state": {"method": "r²SCAN+rVV10", "program": "our DFT code", "energy_above_hull_meV_per_atom": 1, "magnetic_order": "none"}, "notes_on_the_results": {"notes": ["VASP then ran HSE06 on four of the defect's structures and on the perfect cell, with the atoms held. Those are the states that were stable in r²SCAN or might become so, and the hybrid hasn't tested any other charge. The valence-band top is the perfect cell's highest level, moved by r²SCAN's step from its k-point to the true top, and the gap of 1.8 eV is HSE06's by our DFT code. These values leave out spin–orbit coupling, which narrows the ground state's gap by 0.26 eV.", "As the Fermi level rises through the gap, the defect's charge goes from 0 to −1. (0/−1) is shallow: no deeper state of its hole was found, and a hydrogen-like model with a calculated band mass of 0.66 free-electron masses binds it by roughly 0.091 eV. No positive state was found to be stable in the gap (though +1 misses by only 0.02 eV).", "Counting from the valence-band top, the study from r²SCAN+rVV10's energies, in the same gap, has (0/−1) shallow, about 0.091 eV from the valence-band top by a hydrogen-like model.", "At a charge of −1, it has 1 Mg at 2.02 Å and 3 Cd at 2.20 Å, where Te had 1 Mg at 2.79 Å and 3 Cd at 2.82 Å.", "These further numbers aren't settled. Another state at a charge of 0 isn't counted, since some of the charge is in a band. If it is counted, then by HSE06's own states, at +1, 0 and −1, (0/−1) lies 0.14 eV above the valence-band top. The energy of so spread a hole depends on the cell. At its one k-point, the perfect crystal's highest filled level lies 0.10 eV below the valence-band top, and the hole gains up to 0.06 eV by exchange with itself.", "The remaining notes are on the crystal's structure and ground state.", "The ground state's band edges weren't searched for again with spin–orbit coupling, so its gap with that may be too wide."]}, "run_times": {"this_property": ["Our DFT code, r²SCAN single point, 2 runs (16 atoms): 9 s (16 k-points) and 15 s (4×4×4 k-mesh) on 4 vCPUs (AMD EPYC).", "Our DFT code, r²SCAN single point with band energies, 3 runs (16 atoms): from 10 s (16 k-points, bands at 2 k-points) to 31 s (16 k-points, bands at 22 k-points) on 4 vCPUs, summing to 62 s.", "Our DFT code, HSE06 single point (16 atoms, 3×3×3 k-mesh): 90 s on 16 vCPUs (AMD EPYC).", "Our DFT code, r²SCAN DFPT Γ-point phonons, permittivity and Born charges with their ground state (16 atoms, 4×4×4 k-mesh, 4×4×4 k-mesh for the density and further k-points of its own for the field's response): 2.1 min on 16 vCPUs (AMD EPYC).", "pydefect, finite-size charge corrections, 10 runs: 2 to 3 s each on 4 vCPUs (AMD EPYC), summing to 23 s.", "Its runs, timed or not, include those on the perfect crystal, and the semilocal search for the defect's structures."]}}